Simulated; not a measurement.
{"formula": "Mn3Si", "space_group": "Pmm2", "property": "magnetic ground state among collinear orders", "method": {"name": "r²SCAN", "program": "dft", "known_error": "On metals of V to Ni other than oxides and halides in our tests, it told rightly whether a magnet has a net moment or is an antiferromagnet in 82 of 96, made strong magnets' net moments 14% too large on average, and gave moments to 13 of 22 that have no magnetic order. Its competing phases and elements may have used any of our builds. Put on one zero, their energies agreed within 0.13 meV per atom in nine of ten, but about one magnetic run in fifty ended in another state."}, "notes": ["The moments are spins alone, and a site's is that within a sphere whose radius is about 0.4 of its atom's shortest bond.", "A label such as Mn1 counts that element's sites, in the structure's order.", "Another structure of this formula, one from the Materials Project in space group I4mm, lies 59 meV per atom below the crystal.", "Plain r²SCAN's moments in the antiferromagnetic metals that we tested were about right where the measured ones are large, but 1 to 2 μB too high where those are about 2 μB or less. Plain r²SCAN also gives moments, small or large, to many metals that have no magnetic order.", "r²SCAN's large moments on Mn made several metals' volumes over 5% too large in our tests."], "caution": "Some of these results are doubtful; see the notes after them.", "values": {"magnetic_order": "antiferromagnetic", "kind_of_order_is_decided_in_this_method": true, "net_moment_μB_per_formula_unit": 0.0, "site_moments_μB": {"Mn1": [3.35, -3.35], "Mn2": [3.14, -3.14]}, "list_of_orders": [{"order": "the ground state's order (spins opposed in all of the Mn2–Mn2 pairs at 2.56 Å, half of the Mn1–Mn2 pairs at 2.63 Å, none of the Mn2–Mn2 pairs at 2.75 Å and half of the Mn1–Mn1 pairs at 3.17 Å)", "energy_meV_per_magnetic_atom": -158}, {"order": "spins opposed in none of the Mn2–Mn2 pairs at 2.56 Å, half of the Mn1–Mn2 pairs at 2.63 Å, all of the Mn2–Mn2 pairs at 2.75 Å and all of the Mn1–Mn1 pairs at 3.17 Å", "energy_meV_per_magnetic_atom": -141}, {"order": "spins opposed in none of the Mn2–Mn2 pairs at 2.56 Å, all of the Mn1–Mn2 pairs at 2.63 Å, none of the Mn2–Mn2 pairs at 2.75 Å and none of the Mn1–Mn1 pairs at 3.17 Å", "energy_meV_per_magnetic_atom": -139}, {"order": "parallel spins", "energy_meV_per_magnetic_atom": 0}]}, "structure": {"cell": {"a": 3.509, "b": 5.311, "c": 2.782}, "sites": [["Mn", "1a", 0, 0, 0], ["Mn", "2h", 0.5, 0.2587, 0.4563], ["Si", "1b", 0, 0.5, 0.953]], "relaxed_in": "r²SCAN", "starting_structure": "a calculated one from the Alexandria database"}, "ground_state": {"method": "r²SCAN", "program": "dft", "energy_above_hull_meV_per_atom": 121}, "notes_on_the_results": {"notes": ["By their coarse meshes of k-points, the list's energies can be several meV off.", "The crystal's relaxation began in space group P4/mmm with 4 atoms in the primitive cell, and didn't keep that symmetry.", "The crystal lies 121 meV per atom above another structure of this formula, one from our own calculations in space group I4/mmm.", "Spins are opposed in all of the Mn2–Mn2 pairs at 2.56 Å and in all of the Mn1–Mn2 pairs at 2.56 Å.", "This is the lowest state found from 34 collinear starts. The list's distances and energies, per Mn, are from rougher runs with fewer k-points, on one structure from earlier in the search, far from the final one. With the two compared states relaxed and with the full k-points, this state lies 164 meV per Mn below parallel spins. The list leaves out further states, from −86 up."]}}